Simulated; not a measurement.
{"property": "hyperfine couplings of a paramagnetic defect, as ESR and ENDOR would see them", "host": "rock-salt MgO", "formula": "MgO", "defect": "Sc on a site of Mg next to a vacancy of O", "symbol": "Sc_Mg–v_O", "charge": 0, "spin_S": "1/2", "method": "Every coupling is calculated by DFT, and not measured, in the plane-wave PAW program VASP 6.6.1 (a patched build), with the tensors as in Szász, Hornos, Marsman and Gali (Phys. Rev. B 88, 075202). Each is under its method's name: the screened hybrid HSE06; DD-PBE0, an unscreened hybrid with a share of 1/ε∞ = 0.333 of exact exchange (with ε∞ from r²SCAN in our DFT code); the meta-GGA r²SCAN; or the GGA PBEsol. With less exact exchange a trapped carrier tends to spread further. The cell has 160 sites, on r²SCAN's lattice from our DFT code, with the Γ point alone, a cutoff of 405 eV and the PAW files Mg_pv, O and Sc_sv. The starting structure and the spin came from an earlier search over sites, shapes and spins, in r²SCAN and HSE06 in our DFT code. HSE06 relaxed it at that spin, aiming at forces under 0.05 eV/Å. Each method was then made self-consistent at that one structure and spin, from HSE06's orbitals. The contact term includes VASP's perturbative term for the core's polarisation at O and Sc, which VASP finds with a GGA's potential in every method. It leaves out the frozen core's polarisation at Mg. The calculation is scalar-relativistic, with no spin–orbit coupling, and so has no g shift and no orbital term. It has no vibrations either. Nuclear spins, moments and abundances are from EasySpin's table, after Stone (IAEA INDC(NDS)-0658 and 0650).", "lab_check": "Couplings of a host's own d metal, or of a guest like it, with spin in its d shell are hardly checked, and may be as poor as those of other transition metals. For transition-metal guests' own nuclei, the method missed its check against 28 measured couplings: HSE06's median error in a coupling's size was 39%, with 8 within 30%. DD-PBE0's was 39%, r²SCAN's 51% and PBEsol's 48%. Even the 16 d³ and d⁵ ions of V to Fe, which have little orbital moment, were all too small in size in HSE06, by 30 to 57%. The 5 d⁷ and d⁸ ions of Co, Ni and Cu, whose orbital term is left out, were all too large, by 15 to 216%. For nuclei other than transition-metal guests' own, the method passed its check against 73 measured couplings of 45 centres: HSE06's median error in a coupling's size was 7%, with 65 within 30%. DD-PBE0's was 7%, r²SCAN's 10% and PBEsol's 19%. HSE06's median error in 16 measured quadrupole couplings' sizes was 8%, and 58 of 71 centres had the point group of their source's model. Signs weren't checked, and many of the measured values were read from abstracts or from others' tables. Another 8 measured centres have no finished calculation.", "known_error": "In tests in HSE06 on a few centres, the largest coupling of the atom with the most spin changed by up to 7% in a cell twice as large (5 centres, in SiC, AlN, Si₃N₄ and HfO₂), by up to 3% with a higher cutoff and finer grids (9 centres), and by under 1% when relaxed further (10). In the first two of those tests, weaker couplings changed by up to 11% and 6%. All of those were at the Γ point. For five more centres in smaller cells of InGaZnO₄, In₂O₃ and ZnO, three of them at a mean-value point, the higher cutoff and finer grids changed none by over 4%. In narrower gaps the spin reaches further, and the errors are larger: for Se⁺ in Si, in PBEsol, 512 sites on a mesh changed the nearest Si's coupling by about 20%, and a weaker one by over a factor of two. Each PAW file was tested on a few small radicals or free ions, against all-electron X2C in PySCF in the same functional, with the coupling's operator by our own code. Each isotope below has VASP's error in a for the worst test with s-like spin, and for the worst with pure p or d spin, whose a comes from polarisation alone, where there was such a test. Those errors are percentages of the all-electron HSE06 value, and a positive one lies on the side away from zero. With p or d spin, much of r²SCAN's and PBEsol's difference from HSE06 in a is this error in the core's treatment, so b and the atoms' spins compare the functionals more fairly. The field gradients weren't tested in that way. Quadrupole couplings of B, Zn, Ga, Ge and In may be somewhat off. Searching 61 defects again, with three times the random moves, found a lower state at 7 of their 183 stable charges (4%).", "definitions": "Couplings are for H = S·A·I, with the state's whole spin S, and include the sign of the isotope's magnetic moment. The isotropic part a is the contact term. The axial part b is half of the dipolar principal value of largest size, so an axial tensor has a + 2b along its axis and a − b across it. At g = 2, 28.0 MHz splits a line by 1 mT. Vzz is the electric field gradient's principal value of largest size, and η is |Vxx − Vyy|/|Vzz|. In the methods other than HSE06, b and Vzz are from the principal values whose axes lie nearest to HSE06's. An atom's spin is the net spin, in electrons, of all the space that is nearer to it than to any other atom, so a vacancy's is shared among its neighbours. The parts by angular momentum are those within its PAW sphere, which misses much of a diffuse orbital and can take in some of a neighbour's. Places are in Å from the defect's middle. They and the axes are in the Cartesian frame of the primitive cell below. A small v is a vacancy.", "notes": ["Spin lies in the d shell of Sc. Except in high-spin d⁵ and octahedral d³, the missing orbital term can change its couplings by up to a factor of three, or even their sign."], "structure_in_HSE06": {"in_words": "One Sc lies on a 6-fold site of Mg, with 5 O at 2.13 to 2.25 Å. A 6-fold site of O is empty, 1.99 Å from the Sc.", "atoms_as_element_x_y_z_spin": ["Sc 0.00 1.00 0.00 0.67", "Mg 0.00 -3.09 0.00 -0.02", "O 0.00 1.10 -2.12 0.00", "O 0.00 1.10 2.12 0.00", "Mg 0.00 -1.03 -2.13 0.01", "Mg 0.00 -1.03 2.13 0.01", "Mg -2.14 -1.00 0.00 0.08", "Mg 2.15 -1.00 0.00 0.08", "O 2.20 1.15 0.00 0.05", "O -2.20 1.15 0.00 0.05", "O 0.00 3.25 0.00 0.02"]}, "spin_on_all_atoms_by_element": {"HSE06": {"Mg": 0.18, "O": 0.15, "Sc": 0.67}, "DD-PBE0": {"Mg": 0.17, "O": 0.15, "Sc": 0.68}, "r²SCAN": {"Mg": 0.19, "O": 0.16, "Sc": 0.65}, "PBEsol": {"Mg": 0.23, "O": 0.17, "Sc": 0.6}}, "isotopes": {"⁴⁵Sc": {"I": "7/2", "γ/2π_MHz/T": 10.359, "Q_barn": -0.22, "natural_abundance_percent": 100.0, "tests_on_radicals": {"with pure d spin": {"all_electron_a_in_HSE06_MHz": -230, "VASP's_error_percent": {"HSE06": 3, "r²SCAN": -24, "PBEsol": 4}}, "with s-like spin": {"all_electron_a_in_HSE06_MHz": 1569, "VASP's_error_percent": {"HSE06": -4, "r²SCAN": 1, "PBEsol": -4}}, "VASP's_error_in_b_in_HSE06_percent": 13}}, "²⁵Mg": {"I": "5/2", "γ/2π_MHz/T": -2.608, "Q_barn": 0.199, "natural_abundance_percent": 10.0, "tests_on_radicals": {"with s-like spin": {"all_electron_a_in_HSE06_MHz": -177, "VASP's_error_percent": {"HSE06": 0, "r²SCAN": -6, "PBEsol": 0}}, "VASP's_error_in_b_in_HSE06_percent": 1}}, "¹⁷O": {"I": "5/2", "γ/2π_MHz/T": -5.774, "Q_barn": -0.0256, "natural_abundance_percent": 0.038, "tests_on_radicals": {"with s-like spin": {"all_electron_a_in_HSE06_MHz": -275, "VASP's_error_percent": {"HSE06": 3, "r²SCAN": 15, "PBEsol": 6}}, "with pure p spin": {"all_electron_a_in_HSE06_MHz": -58.8, "VASP's_error_percent": {"HSE06": 5, "r²SCAN": 69, "PBEsol": 19}}, "VASP's_error_in_b_in_HSE06_percent": 2}}}, "about_the_shells": "No symmetry was imposed on the runs. The approximate point group has those of the crystal's operations that keep the nearby atoms within 0.07 Å (0.2 Å in a flexible network, if its bonds match), and the main spins and their couplings within 15%, in HSE06 or on a mesh if one was run. Spins and tensors are averaged over it, since the supercell and its k-point often have less symmetry than the defect. Where they split like nuclei by more than that, the group found is too low. A shell is the nuclei of one element that lie about as far from the defect's middle and whose principal values match within about 5% of the largest, by symmetry or by chance. Its values are their mean, and its place, neighbours and axis are those of one of them. Only the defect's own atoms, those with the most spin and the most strongly coupled are given, and none that lies nearly as close to the defect's image in the next cell. The values are for one frozen structure, whose spin can be gathered on fewer atoms than ESR finds. A real centre that hops or tunnels between like distortions shows their average, and one on another of the host's sites may differ.", "approximate_point_group": "C2v", "shells": [{"nucleus": "⁴⁵Sc", "count": 1, "role": "the defect's own and the one with the most spin in HSE06", "place_Å": "0.00 1.00 0.00", "neighbours": "5 O at 2.13 to 2.25 Å", "spin_on_each_atom": {"HSE06": 0.668, "DD-PBE0": 0.681, "r²SCAN": 0.651, "PBEsol": 0.602}, "spin_in_its_sphere_in_HSE06": {"s": 0.009, "p": 0.014, "d": 0.611}, "core's_part_of_a_in_HSE06_MHz": -117, "axial_b_MHz": {"HSE06": -34.5, "DD-PBE0": -35.2, "r²SCAN": -32.0, "PBEsol": -31.6}, "principal_values_in_HSE06_MHz": [-122, -18.6, -18.0], "axis_of_b_in_HSE06": "0.00 0.00 1.00", "quadrupole_coupling_eQVzz/h_MHz": {"HSE06": 6.38, "DD-PBE0": 6.2, "r²SCAN": 6.16, "PBEsol": 6.52}, "η_in_HSE06": 0.32}, {"nucleus": "²⁵Mg", "count": 2, "place_Å": "2.15 -1.00 0.00", "from_the_nearest_atom_with_the_most_spin_Å": 2.93, "neighbours": "5 O at 2.07 to 2.14 Å", "spin_on_each_atom": {"HSE06": 0.079, "DD-PBE0": 0.076, "r²SCAN": 0.091, "PBEsol": 0.088}, "spin_in_its_sphere_in_HSE06": {"s": 0.009, "p": 0.008, "d": 0.003}, "isotropic_a_MHz": {"HSE06": -20.6, "DD-PBE0": -19.0, "r²SCAN": -24.6, "PBEsol": -26.5}, "axial_b_MHz": {"HSE06": -1.46, "DD-PBE0": -1.41, "r²SCAN": -1.76, "PBEsol": -1.5}, "principal_values_in_HSE06_MHz": [-23.6, -19.2, -19.2], "axis_of_b_in_HSE06": "0.95 -0.30 0.00", "quadrupole_coupling_eQVzz/h_MHz": {"HSE06": -3.34, "DD-PBE0": -3.33, "r²SCAN": -3.83, "PBEsol": -3.28}, "η_in_HSE06": 0.1}, {"nucleus": "¹⁷O", "count": 2, "place_Å": "-2.20 1.15 0.00", "from_the_nearest_atom_with_the_most_spin_Å": 2.21, "neighbours": "5 Mg at 2.03 to 2.14 Å and 1 Sc at 2.21 Å", "spin_on_each_atom": {"HSE06": 0.045, "DD-PBE0": 0.045, "r²SCAN": 0.047, "PBEsol": 0.047}, "spin_in_its_sphere_in_HSE06": {"s": 0.001, "p": 0.018}, "isotropic_a_MHz": {"HSE06": -7.73, "DD-PBE0": -7.72, "r²SCAN": -15.5, "PBEsol": -6.76}, "core's_part_of_a_in_HSE06_MHz": 3.35, "axial_b_MHz": {"HSE06": -5.59, "DD-PBE0": -5.54, "r²SCAN": -5.59, "PBEsol": -5.77}, "principal_values_in_HSE06_MHz": [-18.9, -2.22, -2.07], "axis_of_b_in_HSE06": "-0.03 1.00 0.00", "quadrupole_coupling_eQVzz/h_MHz": {"HSE06": -0.74, "DD-PBE0": -0.75, "r²SCAN": -0.74, "PBEsol": -0.7}, "η_in_HSE06": 0.3}, {"nucleus": "¹⁷O", "count": 4, "place_Å": "2.13 -1.00 -2.12", "from_the_nearest_atom_with_the_most_spin_Å": 3.61, "neighbours": "6 Mg at 2.09 to 2.13 Å", "spin_on_each_atom": {"HSE06": 0.009, "DD-PBE0": 0.008, "r²SCAN": 0.01, "PBEsol": 0.011}, "spin_in_its_sphere_in_HSE06": {"s": 0.001, "p": 0.005}, "isotropic_a_MHz": {"HSE06": -10.4, "DD-PBE0": -9.64, "r²SCAN": -12.9, "PBEsol": -14.2}, "core's_part_of_a_in_HSE06_MHz": 0.66, "axial_b_MHz": {"HSE06": -1.24, "DD-PBE0": -1.21, "r²SCAN": -1.38, "PBEsol": -1.32}, "principal_values_in_HSE06_MHz": [-12.9, -9.26, -9.15], "axis_of_b_in_HSE06": "-0.63 0.27 0.73", "quadrupole_coupling_eQVzz/h_MHz": {"HSE06": -0.09, "DD-PBE0": -0.09, "r²SCAN": -0.09, "PBEsol": -0.09}}, {"nucleus": "²⁵Mg", "count": 1, "place_Å": "0.00 -3.09 0.00", "from_the_nearest_atom_with_the_most_spin_Å": 4.08, "neighbours": "5 O at 2.10 to 2.12 Å", "spin_on_each_atom": {"HSE06": -0.021, "DD-PBE0": -0.022, "r²SCAN": -0.027, "PBEsol": -0.01}, "spin_in_its_sphere_in_HSE06": {"s": -0.003, "p": -0.002}, "isotropic_a_MHz": {"HSE06": 6.68, "DD-PBE0": 6.74, "r²SCAN": 8.22, "PBEsol": 5.05}, "axial_b_MHz": {"HSE06": 0.27, "DD-PBE0": 0.28, "r²SCAN": 0.42, "PBEsol": 0.15}, "principal_values_in_HSE06_MHz": [7.22, 6.46, 6.36], "axis_of_b_in_HSE06": "0.00 1.00 0.00", "quadrupole_coupling_eQVzz/h_MHz": {"HSE06": 0.99, "DD-PBE0": 0.8, "r²SCAN": 0.77, "PBEsol": 1.5}, "η_in_HSE06": 0.14}, {"nucleus": "¹⁷O", "count": 2, "place_Å": "0.00 -3.11 2.11", "from_the_nearest_atom_with_the_most_spin_Å": 4.61, "neighbours": "6 Mg at 2.07 to 2.11 Å", "spin_on_each_atom": {"HSE06": -0.003, "DD-PBE0": -0.003, "r²SCAN": -0.003, "PBEsol": -0.002}, "spin_in_its_sphere_in_HSE06": {"p": -0.002}, "isotropic_a_MHz": {"HSE06": 4.26, "DD-PBE0": 4.24, "r²SCAN": 5.5, "PBEsol": 3.73}, "core's_part_of_a_in_HSE06_MHz": -0.21, "axial_b_MHz": {"HSE06": 0.28, "DD-PBE0": 0.28, "r²SCAN": 0.34, "PBEsol": 0.19}, "principal_values_in_HSE06_MHz": [4.81, 4.03, 3.94], "axis_of_b_in_HSE06": "0.00 -0.53 0.85", "quadrupole_coupling_eQVzz/h_MHz": {"HSE06": -0.11, "DD-PBE0": -0.09, "r²SCAN": -0.12, "PBEsol": -0.14}}, {"nucleus": "¹⁷O", "count": 1, "place_Å": "0.00 3.25 0.00", "from_the_nearest_atom_with_the_most_spin_Å": 2.25, "neighbours": "5 Mg at 2.07 to 2.11 Å and 1 Sc at 2.25 Å", "spin_on_each_atom": {"HSE06": 0.019, "DD-PBE0": 0.019, "r²SCAN": 0.018, "PBEsol": 0.018}, "spin_in_its_sphere_in_HSE06": {"p": 0.004}, "isotropic_a_MHz": {"HSE06": 0.51, "DD-PBE0": 0.44, "r²SCAN": -2.02, "PBEsol": 1.09}, "core's_part_of_a_in_HSE06_MHz": 0.81, "axial_b_MHz": {"HSE06": -1.79, "DD-PBE0": -1.82, "r²SCAN": -1.62, "PBEsol": -1.79}, "principal_values_in_HSE06_MHz": [-3.08, 2.5, 2.09], "axis_of_b_in_HSE06": "1.00 0.00 0.00", "quadrupole_coupling_eQVzz/h_MHz": {"HSE06": -0.33, "DD-PBE0": -0.34, "r²SCAN": -0.33, "PBEsol": -0.28}, "η_in_HSE06": 0.07}, {"nucleus": "²⁵Mg", "count": 2, "place_Å": "0.00 -1.03 -2.13", "from_the_nearest_atom_with_the_most_spin_Å": 2.94, "neighbours": "5 O at 2.07 to 2.13 Å", "spin_on_each_atom": {"HSE06": 0.01, "DD-PBE0": 0.009, "r²SCAN": 0.008, "PBEsol": 0.015}, "spin_in_its_sphere_in_HSE06": {"s": -0.001, "d": 0.001}, "isotropic_a_MHz": {"HSE06": 2.5, "DD-PBE0": 2.36, "r²SCAN": 3.42, "PBEsol": 2.17}, "axial_b_MHz": {"HSE06": 0.23, "DD-PBE0": 0.23, "r²SCAN": 0.28, "PBEsol": 0.22}, "principal_values_in_HSE06_MHz": [2.96, 2.41, 2.12], "axis_of_b_in_HSE06": "0.00 -0.70 0.71", "quadrupole_coupling_eQVzz/h_MHz": {"HSE06": -0.93, "DD-PBE0": -0.9, "r²SCAN": -0.82, "PBEsol": -0.82}}], "agreement_between_methods": {"about": "Each is against HSE06. The overlap is 1 − Σ|s − s′|/Σ(|s| + |s′|) over all atoms, and is 1 where their spins are the same. The counts and the mean are over the shells above that have a principal value of 5 MHz or more in HSE06, and the mean is of the changes' sizes, in the principal value whose axis lies nearest to that of HSE06's largest.", "DD-PBE0": {"overlap_of_the_atoms'_spins": 0.99, "shells_with_the_same_sign_of_a": "5 of 5", "same_strongest_shell": true, "mean_change_in_the_largest_principal_value_percent": 4}, "r²SCAN": {"overlap_of_the_atoms'_spins": 0.97, "shells_with_the_same_sign_of_a": "4 of 5", "same_strongest_shell": true, "mean_change_in_the_largest_principal_value_percent": 33}, "PBEsol": {"overlap_of_the_atoms'_spins": 0.94, "shells_with_the_same_sign_of_a": "5 of 5", "same_strongest_shell": true, "mean_change_in_the_largest_principal_value_percent": 20}}, "host_crystal": {"space_group": "Fm-3m", "primitive_cell_Å": ["2.1019 -2.1019 0.0000", "-2.1019 0.0000 -2.1019", "2.1019 2.1019 0.0000"], "supercell_matrix": [[1, 4, 5], [-1, -2, 3], [3, -2, -1]], "nearest_image_Å": 12.6}, "run_times": ["a rough start in PBEsol or PBEsol+U, an HSE06 relaxation, and the couplings in HSE06 and then in the three other methods, in VASP (159 atoms): 5,986 s on 16 vCPUs (Intel Xeon)."]}